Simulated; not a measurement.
{"formula": "Ca3LaP2N", "space_group": "Immm", "property": "Seebeck coefficient against doping and temperature", "of": {"carriers": "holes"}, "method": {"name": "Boltzmann equation at a constant relaxation time, on HSE06's bands with spin–orbit coupling", "program": "The DFT code and BoltzTraP2 26.3.1", "known_error": "In our tests on 16 doped crystals with gaps under 1 eV in r²SCAN, it missed 66 measured coefficients by 20 μV/K in the median, and nine in ten by under 70. Our tests had bands that were fitted to HSE06's levels at fewer k-points."}, "notes": ["Each mass is that of one parabolic band with as many holes and the same conductivity or Seebeck coefficient.", "While one sign of carrier conducts, the coefficient depends on how the relaxation time changes with energy, and not on its length. The second set of values has scattering in proportion to the density of states, which in doped crystals missed measurements by more, nearly always falling short, and sometimes had the wrong sign.", "The highest power factor is sought among the dopings of 10¹⁷ to 10²¹ per cm³ that give the coefficient the carriers' own sign, and leave the Fermi level within 0.5 eV of the gap.", "Doping only moves the Fermi level in the static crystal's bands, which is crude at 10²¹ per cm³. Phonon drag and polarons are left out, and whether the crystal can be so doped or so heated isn't calculated."], "caution": "Some of these results are doubtful; see the notes after them.", "structure": {"cell": {"a": 4.659, "b": 4.799, "c": 14.994}, "sites": [["Ca", "2a", 0, 0, 0], ["Ca", "4j", 0.5, 0, 0.1734], ["La", "2c", 0.5, 0.5, 0], ["P", "4j", 0.5, 0, 0.3631], ["N", "2b", 0, 0.5, 0.5]], "relaxed_in": "r²SCAN", "starting_structure": "a calculated one from the Alexandria database"}, "values": {"net_doping_per_cm3": [1e+18, 1e+19, 1e+20, 1e+21], "seebeck_coefficient_microvolt_per_K": {"300 K": [499, 306, 140, 45], "600 K": [607, 410, 222, 81], "900 K": [666, 468, 275, 110]}, "seebeck_coefficient_with_scattering_by_density_of_states_microvolt_per_K": {"300 K": [420, 229, 89, 10], "600 K": [534, 338, 160, 40], "900 K": [595, 399, 210, 64]}, "seebeck_coefficient_by_axis_microvolt_per_K": {"a": {"300 K": [474, 281, 114, 27], "600 K": [568, 371, 184, 87], "900 K": [640, 444, 256, 155]}, "b": {"300 K": [505, 312, 145, 45], "600 K": [612, 414, 226, 77], "900 K": [667, 469, 275, 102]}, "c": {"300 K": [429, 234, 55, 179], "600 K": [551, 356, 197, 230], "900 K": [732, 539, 372, 240]}}, "conductivity_over_relaxation_time_1e18_per_ohm_m_s": {"300 K": [0.06, 0.59, 5.6, 47], "600 K": [0.054, 0.54, 5.3, 45], "900 K": [0.05, 0.5, 4.9, 43]}, "conductivity_over_relaxation_time_by_axis_1e18_per_ohm_m_s": {"a": {"300 K": [0.021, 0.2, 1.7, 6.5], "600 K": [0.015, 0.15, 1.3, 7.0], "900 K": [0.012, 0.12, 1.1, 8.0]}, "b": {"300 K": [0.15, 1.5, 15, 130], "600 K": [0.15, 1.5, 14, 130], "900 K": [0.14, 1.4, 13, 120]}, "c": {"300 K": [0.0052, 0.049, 0.26, 1.3], "600 K": [0.0026, 0.025, 0.19, 2.5], "900 K": [0.0024, 0.024, 0.23, 3.8]}}, "undoped_seebeck_coefficient_microvolt_per_K": {"900 K": -94}, "undoped_seebeck_coefficient_with_scattering_by_density_of_states_microvolt_per_K": {"900 K": -588}, "undoped_seebeck_coefficient_by_axis_microvolt_per_K": {"a": {"900 K": -795}, "b": {"900 K": 744}, "c": {"900 K": -810}}, "undoped_conductivity_over_relaxation_time_1e18_per_ohm_m_s": {"900 K": 0.0011}, "undoped_conductivity_over_relaxation_time_by_axis_1e18_per_ohm_m_s": {"a": {"900 K": 0.0015}, "b": {"900 K": 0.0015}, "c": {"900 K": 0.00036}}, "undoped_carriers_of_each_sign_per_cm3": {"900 K": 9500000000000000.0}, "fermi_level_below_the_valence_band_top_eV": {"300 K": [-0.08, -0.02, 0.07, 0.28], "600 K": [-0.22, -0.1, 0.03, 0.26], "900 K": [-0.4, -0.22, -0.03, 0.25]}, "conductivity_mass_in_electron_masses": {"300 K": [0.47, 0.48, 0.5, 0.6], "600 K": [0.52, 0.52, 0.53, 0.62], "900 K": [0.56, 0.56, 0.57, 0.66]}, "seebeck_mass_in_electron_masses": {"300 K": [1.0, 1.1, 1.2, 1.5], "600 K": [1.2, 1.2, 1.2, 1.4], "900 K": [1.3, 1.3, 1.3, 1.3]}, "highest_power_factor_over_relaxation_time_1e10_W_per_m_K2_s": {"300 K": 11, "600 K": 32, "900 K": 55}, "doping_at_that_power_factor_per_cm3": {"300 K": 1e+20, "600 K": 4e+20, "900 K": 6e+20}, "seebeck_coefficient_at_that_power_factor_microvolt_per_K": {"300 K": 124, "600 K": 123, "900 K": 144}, "gap_of_these_bands_eV": 1.41}, "ground_state": {"method": "r²SCAN", "program": "dft", "energy_above_hull_meV_per_atom": 60, "magnetic_order": "none"}, "notes_on_the_results": {"notes": ["HSE06's levels were calculated at every k-point. A rough fit to them, from r²SCAN's bands, served only to choose the first of those k-points.", "The bands have a gap of 1.41 eV, against a gap of 0.90 eV in r²SCAN with spin–orbit coupling. HSE06 places f bands only roughly, so these results would be unreliable if the narrow f bands of La lay near a band edge, which this calculation doesn't tell.", "Within 0.3 eV of their top, the valence bands have maxima at Γ (one valley) and at Γ (one valley, 0.24 eV lower).", "The sums count the calculated bands' states within 1.2 eV of the band edges, with BoltzTraP2's limit on the Fermi function's argument (fd._FD_XMAX) set to 60. For the second set, our script finds the mean squared velocity at each energy in bins of 0.005 meV, on up to eight randomly shifted k-meshes.", "BoltzTraP2 interpolated the bands from 407 k-points that symmetry leaves distinct, and misses further points near the edges by about 1 meV. As a check, the sums were repeated with those further points in the interpolation, with other random shifts. That changes the given tables of Seebeck coefficients and conductivities by 1% or less, with a coefficient's size taken as at least 86 μV/K and at most 500.", "The undoped values hang on the gap, and the coefficient above all on the assumption that electrons and holes have the same relaxation time. At 900 K they hold only for a perfect crystal, since a real one's defects can outnumber so few carriers. At 300 and 600 K so few carriers cross the gap that they aren't given.", "The values without an axis are for grains of all orientations side by side. It can conduct under 5% as well along a and along c as it does at best, so the coefficient there is of little use, and a few carriers of the other sign can set it.", "The remaining notes are on the crystal's structure and ground state.", "At its size, the gap in r²SCAN is typically 20 to 40% too narrow, by our tests, and can be under half the real one."]}, "run_times": {"this_property": ["r²SCAN+SOC single point with band energies, 8 runs (7 atoms, 144 k-points): from 5 s (bands at 11 k-points) to 24 s (bands at 48 k-points) on 16 vCPUs, summing to 1.7 min.", "Gaussian-process model of a hybrid's correction to the bands, 3 runs: 1 s each on 4 vCPUs (Intel Xeon), summing to 3 s.", "HSE06+SOC single point with band energies, 2 runs (7 atoms, 64 k-points, light settings): 34 s (bands at 18 k-points) and 1.9 min (bands at 13 k-points) on 16 vCPUs.", "HSE06+SOC single point with band energies, 5 runs (7 atoms, 64 k-points, light settings): from 64 s (bands at 6 k-points) to 7.2 min (bands at 143 k-points) on 16 vCPUs (Intel Xeon), summing to 21 min.", "BoltzTraP2, band interpolation and Boltzmann transport, 2 runs (7 atoms, 9 bands): 34 s (407 irreducible k-points) and 39 s (435 irreducible k-points) on 4 vCPUs (AMD EPYC).", "BoltzTraP2, band interpolation and search for valleys (7 atoms, 9 bands, 407 irreducible k-points): 18 s on 4 vCPUs (AMD EPYC).", "Together these used 6.9 vCPU-hours."]}}